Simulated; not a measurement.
{"property": "binding energies and charge levels of a defect pair", "host": "zinc-blende GaAs", "formula": "GaAs", "space_group": "F-43m", "defect": "B on a site of Ga next to a vacancy of Ga", "symbol": "B_Ga–v_Ga", "method": "The defects' values and the gaps are calculated by DFT, and not measured. The main ones are the hybrid HSE06's, with r²SCAN's beside them where those were obtained. The program is the DFT code, a plane-wave PAW code, at 420 eV, with one mean-value k-point in each supercell. In every functional the cell is held at r²SCAN's lattice, and the host's sites and the distances between them are r²SCAN's. At each charge r²SCAN relaxed many starts in the small cell (sites, bonds made or broken, spins and random moves), and the best of those in the main cell. HSE06 then relaxed the best few at the charges that might be stable, with further starts where a carrier might settle on one atom. In the main cell the lowest states' energies add r²SCAN's change from that k-point to a 2×2×2 mesh. Charged cells have Kumagai and Oba's correction (Phys. Rev. B 89, 195205), by our own code, with the static permittivity. Band edges are the perfect crystal's in the same functional, a hybrid's from a coarse mesh plus r²SCAN's change to a fine one, and they aren't shifted to the measured gap. As a check of the size, r²SCAN's lowest structures were relaxed again in the large cell. There is no spin–orbit coupling, dispersion term or vibrational energy. Each run's spin is collinear and fixed. Open shells with no net spin were tried only on dangling bonds in a covalent crystal, or where some moments had turned over by themselves. Holes on separate anions were mostly tried only with parallel spins, so their net spin is undecided.", "known_error": "Against 60 measured levels of pairs, most of them in Si and none a deep one in an oxide, this method's HSE06 missed by 0.09 eV on average and by at most 0.42, so close levels or spins may be in the wrong order, and 14 of the 60 came out metastable or at or beyond a band's edge. Against 18 measured binding energies HSE06 missed by 0.21 eV on average and by at most 0.74, nearly always binding too strongly. Other functionals' values weren't checked against measurements. Levels in wide-gap oxides and nitrides are probably less sure, since they move with the share of exact exchange. The large cell moved about 95% of r²SCAN's levels and bindings by 0.09 eV or less, though it tends to move a layered host's further. Searching 61 defects again, with three times the random moves, found a lower state in HSE06 for 5 of them, by 0.2 to 0.5 eV, and at 7 of 183 stable charges.", "definitions": "The two parts are nearest neighbours of their kinds of site, and an interstitial lies beside its partner or on an atom beside it. A binding energy is the separate parts' energy less the pair's, so it's positive where they attract. At a fixed charge the parts share it in the cheapest way that their counted states allow, which may leave a hole (h⁺) or an electron (e⁻) to the crystal. At a given Fermi level each has its own stable charge, and electrons come and go at that level. A neutral defect is the lowest of its neutral state and its charged ones with their carriers given to the crystal, at the band's edge or self-trapped. Each charge has the lowest sites, shape and spin that were found for it, so a level may join states on unlike sites. Levels are thermodynamic. Stable charges, structures and unlabelled values are HSE06's. A level at or just beyond an edge is of a localised state, and may lie inside the real gap, above all where HSE06's is too narrow. Another functional's values are for the same charges, from its own valence band, and may lie outside its own gap. They're left out where no such state was obtained in it, or its lowest isn't counted. A state isn't counted if a carrier has over 30% of its weight spread on the far half of the atoms, so shallow, hydrogen-like levels are missing, and such a donor or acceptor shows as charged across the gap. Nor is one in which the host breaks down at an extreme charge, by joining its anions with more holes than the parts bring or by further atoms leaving their sites, though most that have a milder charge's shape do count, as do most pairs with v_O at +2. Such states weren't searched in full. A state's energy is its cell's less the perfect cell's, with its electrons exchanged at the valence band's top and no reservoir for its atoms. Its nearest atoms are in Å from its middle. An atom's moment is the spin in its share of the cell, which can be a neighbour's dangling bond's. A small v is a vacancy.", "notes_with_values_in_HSE06_unless_they_name_another_method": ["Some of these results are doubtful; see the notes after them."], "band_gap_eV": {"HSE06": 1.35, "r2SCAN": 0.96}, "binding_energies": {"at_fixed_charge": [{"reaction": "B_Ga(0) + v_Ga(0) → B_Ga–v_Ga(0)", "binding_eV": {"HSE06": 0.09}}, {"reaction": "B_Ga(0) + v_Ga(-1) → B_Ga–v_Ga(-1)", "binding_eV": {"HSE06": 0.09, "r2SCAN": 0.07, "r2SCAN_in_the_large_cell": 0.07}}, {"reaction": "B_Ga(0) + v_Ga(-2) → B_Ga–v_Ga(-2)", "binding_eV": {"HSE06": 0.09, "r2SCAN": 0.08, "r2SCAN_in_the_large_cell": 0.07}}, {"reaction": "B_Ga(0) + v_Ga(-3) → B_Ga–v_Ga(-3)", "binding_eV": {"HSE06": 0.02, "r2SCAN": 0.03, "r2SCAN_in_the_large_cell": 0.02}}], "by_fermi_level_in_HSE06": [{"fermi_level": "the valence band's top", "reaction": "B_Ga(0) + v_Ga(0) → B_Ga–v_Ga(0)", "binding_eV": {"HSE06": 0.09}}, {"fermi_level": "mid-gap", "reaction": "B_Ga(0) + v_Ga(-2) → B_Ga–v_Ga(-2)", "binding_eV": {"HSE06": 0.09}}, {"fermi_level": "the conduction band's bottom", "reaction": "B_Ga(0) + v_Ga(-3) → B_Ga–v_Ga(-3)", "binding_eV": {"HSE06": 0.02}}], "between_neutral_defects_in_HSE06": {"binding_eV": {"HSE06": 0.09}, "with_their_carriers_in_the_crystal": []}, "further_apart_in_r2SCAN": {"charge": -3, "about": "Some pairings beyond nearest neighbours, on the nearest pair's kinds of site, each relaxed once at its spin, with no search. A negative energy means that it's bound more strongly.", "pairings": [{"sites_apart_Å": 5.67, "energy_above_the_nearest_pair_eV": {"r2SCAN": 0.0}}]}}, "stable_charges_in_HSE06": [0, -1, -2, -3], "charge_transition_levels": [{"transition": "(0/-1)", "above_valence_band_eV": {"HSE06": 0.27}, "below_conduction_band_in_HSE06_eV": 1.08}, {"transition": "(-1/-2)", "above_valence_band_eV": {"HSE06": 0.46, "r2SCAN": 0.34, "r2SCAN_in_the_large_cell": 0.33}, "below_conduction_band_in_HSE06_eV": 0.89}, {"transition": "(-2/-3)", "above_valence_band_eV": {"HSE06": 0.77, "r2SCAN": 0.6, "r2SCAN_in_the_large_cell": 0.6}, "below_conduction_band_in_HSE06_eV": 0.58}], "parts_alone": {"B_Ga": {"stable_charges_in_HSE06": [0], "charge_transition_levels": []}, "v_Ga": {"stable_charges_in_HSE06": [0, -1, -2, -3], "charge_transition_levels": [{"transition": "(0/-1)", "above_valence_band_eV": {"HSE06": 0.27}, "below_conduction_band_in_HSE06_eV": 1.08}, {"transition": "(-1/-2)", "above_valence_band_eV": {"HSE06": 0.46, "r2SCAN": 0.35, "r2SCAN_in_the_large_cell": 0.33}, "below_conduction_band_in_HSE06_eV": 0.89}, {"transition": "(-2/-3)", "above_valence_band_eV": {"HSE06": 0.69, "r2SCAN": 0.54, "r2SCAN_in_the_large_cell": 0.55}, "below_conduction_band_in_HSE06_eV": 0.66}]}}, "states": [{"method": "HSE06, with r²SCAN's change to the finer mesh in its energy", "charge": 1, "stable_for_fermi_levels_eV": null, "net_spin_μB": 0, "structure": "One B lies on a 4-fold site of Ga, with 4 As at 2.11 to 2.17 Å. A 4-fold site of Ga is empty, 4.03 Å from the B.", "energy_eV": {"HSE06": 7416.88}, "of_which_Kumagai_Oba_correction_eV": -0.055}, {"method": "HSE06, with r²SCAN's change to the finer mesh in its energy", "charge": 0, "stable_for_fermi_levels_eV": [0.0, 0.27], "net_spin_μB": 3, "structure": "One B lies on a 4-fold site of Ga, with 4 As at 2.12 to 2.16 Å. A 4-fold site of Ga is empty, 4.05 Å from the B. Its largest moments, in μB, are 0.57 on As, 0.56 on As, 0.36 on As and 0.35 on As.", "energy_eV": {"HSE06": 7416.613}, "of_which_Kumagai_Oba_correction_eV": 0, "nearest_atoms": ["B 1.43 -1.43 0.00", "As 0.21 -0.21 -1.24", "As 2.65 -0.16 1.25", "As 0.16 -2.65 1.25", "As 2.67 -2.67 -1.26", "As -0.17 2.72 1.27", "As -2.72 0.17 1.27", "As -2.84 2.84 -1.36"], "next_state_found": {"method": "HSE06, with r²SCAN's change to the finer mesh in its energy", "higher_by_eV": {"HSE06": 0.05}, "net_spin_μB": 1, "structure": "One B lies on a 4-fold site of Ga, with 4 As at 2.11 to 2.16 Å. A 4-fold site of Ga is empty, 4.07 Å from the B. Its largest moments, in μB, are -0.56 on As, 0.45 on As, 0.44 on As and 0.18 on As. With opposed moments it may be a broken-symmetry stand-in, in which case the true spin state and the gaps to other spins may differ."}}, {"method": "HSE06, with r²SCAN's change to the finer mesh in its energy", "charge": -1, "stable_for_fermi_levels_eV": [0.27, 0.46], "net_spin_μB": 2, "structure": "One B lies on a 4-fold site of Ga, with 4 As at 2.12 to 2.16 Å. A 4-fold site of Ga is empty, 4.04 Å from the B. Its largest moments, in μB, are 0.41 on As, 0.37 on As and 0.36 on As.", "energy_eV": {"HSE06": 7416.883}, "of_which_Kumagai_Oba_correction_eV": 0.175, "nearest_atoms": ["B 1.43 -1.43 0.00", "As 0.16 -0.16 -1.14", "As -2.67 2.67 -1.21", "As 2.67 -2.67 -1.25", "As 0.17 -2.66 1.26", "As 2.66 -0.17 1.26", "As -0.12 2.70 1.30", "As -2.71 0.12 1.31"]}, {"method": "HSE06, with r²SCAN's change to the finer mesh in its energy", "charge": -2, "stable_for_fermi_levels_eV": [0.46, 0.77], "net_spin_μB": 1, "structure": "One B lies on a 4-fold site of Ga, with 4 As at 2.13 to 2.16 Å. A 4-fold site of Ga is empty, 4.05 Å from the B. Its largest moments, in μB, are 0.56 on As.", "energy_eV": {"HSE06": 7417.346}, "of_which_Kumagai_Oba_correction_eV": 0.5, "nearest_atoms": ["B 1.43 -0.01 1.43", "As 0.21 1.23 0.21", "As -2.67 -1.18 -0.17", "As -0.17 -1.19 -2.67", "As -2.67 1.25 -2.67", "As 2.67 1.26 2.67", "As 2.64 -1.25 0.15", "As 0.15 -1.25 2.64"], "next_state_found": {"method": "HSE06, with r²SCAN's change to the finer mesh in its energy", "higher_by_eV": {"HSE06": 0.04}, "net_spin_μB": 1, "structure": "One B lies on a 4-fold site of Ga, with 4 As at 2.12 to 2.18 Å. A 4-fold site of Ga is empty, 4.04 Å from the B. Its largest moments, in μB, are 0.47 on As."}}, {"method": "HSE06, with r²SCAN's change to the finer mesh in its energy", "charge": -3, "stable_for_fermi_levels_eV": [0.77, 1.35], "net_spin_μB": 0, "structure": "One B lies on a 4-fold site of Ga, with 4 As at 2.12 to 2.18 Å. A 4-fold site of Ga is empty, 4.03 Å from the B.", "energy_eV": {"HSE06": 7418.114}, "of_which_Kumagai_Oba_correction_eV": 1.0, "nearest_atoms": ["B 0.03 -1.43 -1.42", "As -1.24 2.66 0.21", "As 1.03 -0.09 -0.11", "As -1.26 0.20 2.67", "As 1.23 -2.68 -2.68", "As 1.22 2.68 2.67", "As -1.27 -2.64 -0.17", "As -1.27 -0.17 -2.64"]}], "search": {"charges_tried": [-5, -4, -3, -2, -1, 0, 1, 2, 3], "r2SCAN_relaxations_in_the_small_cell": 451, "r2SCAN_relaxations_in_the_main_cell": 93, "HSE06_relaxations": 14}, "host_crystal": {"lattice": "relaxed in r²SCAN", "primitive_cell_Å": ["2.8335 -2.8335 0.0000", "-2.8335 0.0000 -2.8333", "2.8335 2.8335 0.0000"], "atoms_Å": ["Ga 0.0000 0.0000 0.0000", "As 1.4167 -1.4167 -1.4167"], "static_permittivity_in_r2SCAN_xx_yy_zz": [13.6, 13.6, 13.6], "supercells": {"small": {"atoms": 64, "nearest_image_Å": 11.3}, "main": {"atoms": 216, "nearest_image_Å": 17.0, "matrix": [[3, 6, 3], [3, 0, 3], [3, 0, -3]], "k_point": [0.23, -0.23, -0.25]}, "large": {"atoms": 440, "nearest_image_Å": 23.7}}}, "notes_on_the_results": {"notes_with_values_in_HSE06_unless_they_name_another_method": ["B_Ga–v_Ga(0) has another spin within 0.1 eV, so its spin is undecided.", "In r²SCAN, at some Fermi levels, the atoms of B_Ga–v_Ga are lower as another defect of charge +1, which isn't counted. There: One As lies on a 4-fold site of Ga, with 3 As at 2.49 Å. One B lies 0.61 Å from a 4-fold site of Ga, with 3 As at 2.05 to 2.06 Å. A 4-fold site of As is empty, 2.29 Å from the As and 3.07 Å from the B. Those two atoms are 4.41 Å apart. Of the host's other atoms, these have drawn together: Ga–Ga from 4.01 to 2.83 Å.", "v_Ga(0) has another spin within 0.1 eV, so its spin is undecided.", "In r²SCAN, at some Fermi levels, the atoms of v_Ga are lower as another defect of charge +1, which isn't counted. There: One As lies on a 4-fold site of Ga, with 3 As at 2.49 Å. A 4-fold site of As is empty, 2.30 Å from the As."]}, "run_times": ["search of many r²SCAN relaxations, four at a time, in the small cell, 13 runs (63 to 64 atoms): 1,090 to 1,991 s each on 16 vCPUs (AMD EPYC).", "r²SCAN relaxation, in the main cell: 72 s on 32 vCPUs (AMD EPYC).", "r²SCAN relaxation, in the main cell, 94 runs: 7 to 28 s each on one H100.", "HSE06 band edges, in the primitive cell (2 atoms): 15 s on 32 vCPUs (AMD EPYC).", "r²SCAN band edges, in the primitive cell, 2 runs (2 atoms): 6 to 25 s each on 32 vCPUs (AMD EPYC).", "HSE06 relaxation, in the main cell, 15 runs: 16 to 99 s each on one H100.", "r²SCAN single point, in the main cell on 2×2×2 k-points: 273 s on 32 vCPUs (AMD EPYC).", "r²SCAN single point, in the main cell on 2×2×2 k-points, 20 runs: 11 to 26 s each on one H100.", "r²SCAN single point, in the main cell on 2×2×2 k-points: 358 s on 16 vCPUs (AMD EPYC).", "r²SCAN single point, in the main cell, 8 runs: 5 to 8 s each on one H100.", "r²SCAN relaxation, in the large cell, 6 runs: 14 to 46 s each on one H100."]}